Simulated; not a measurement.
{"step": "Si2H6* + I* → SiH3SiH2* + HI*", "covered_by": "I*, 8 in the cell, or 5.9 a nm²", "face": "Mo₃Si(110)", "about": "Part of a network of reactions for the thermal atomic layer deposition of Mo3Si on itself. The slab was cut from the crystal at rev-vdW-DF2's lattice (a = 4.891 Å), and is 6.7 Å thick, with its lowest 44% of atoms held and Si outermost. In rev-vdW-DF2 it had the lowest surface energy of 15 endings of 5 low-index faces that aren't polar, each in its smallest cell, at chemical potentials midway between those of the film's equilibria with its two neighbouring solids. In rev-vdW-DF2's tests of this slab with Cl, CO and an adatom, a finer k-mesh than the energies' moved an energy of adsorption by up to 0.008 eV (0.5%), a wider cell (where the site was the same) by 0.005 eV (0.3%), and more held layers by 0.05 eV (3.1%), where the percentages are of those energies' mean size.", "method": "Plane-wave PAW DFT in our DFT code. rev-vdW-DF2 made the structures and vibrations, from starts that learned potentials proposed, and r²SCAN+rVV10, optB88-vdW and RPBE are single points on those structures. optB88-vdW is close kin to rev-vdW-DF2, so their agreement shows little. RPBE has no dispersion, so it binds large fragments too weakly, to the slab and to each other. A star marks what is adsorbed. Energies are electronic, with no zero-point energy unless they say so. PET-MAD ran with D3 dispersion. The slab is Mo48Si24, with its lowest 32 atoms held, in a cell of 1.35 nm² by 25 Å, with a dipole correction. Its k-mesh is 2×2 shifted for structures and 3×3 shifted for energies, which are extrapolated from a Gaussian smearing of 0.2 eV. Each energy had a search for lower electronic states. rev-vdW-DF2's also tested for a magnet, and the other methods have spin only where it found one. In a bond or a structure the slab's atoms are marked (s) and the layer's (l), and z is from the slab's highest atom under the layer alone. Atoms count as bonded within 1.22 times the sum of their covalent radii plus 0.1 Å, and hollows of different stacking aren't told apart. Wavenumbers are with the slab held still, so by the reduced mass the stretch of a bond to one of its atoms is too low, by up to about half where that atom is much the lighter. The layer is held still too, so the stretch of a heavy atom's bond to one of its light atoms can be several times too low. The layer's copies are spectators, and whatever the equation names is added to them. Every structure has that same count, which stay whole on the slab but are arranged anew, and its energy is taken against the layer alone, as its own search arranged it, which needn't be the lowest way. What is added can squeeze the spectators into the rest of a small cell, which can cost more than on a wide face at this coverage. Only a metal atom that is added, bare or in a complex, may bond to spectators, and not if one of its ligands is their like. Any other bond to one counts as another species, and so as another step. Whether such a layer would form, or last at a process's temperature, isn't tested here. Each reactant and product is at its lowest found, in a cell of its own with the whole layer. But Si2H6* was sought by landing the free molecule, so a lower form may lie behind a barrier. A path may pass through such a form, and the values still count from the given one.", "the_layer_alone_in_rev-vdW-DF2": {"copies_by_their_bonds": {"I to 1 Mo and 1 Si": 8}}, "search": "The learned potential PET-MAD began 18 scans and 40 guesses with the bonds half made, tried tops in 112 further arrangements of the spectators, and refined the lowest. DFT tried 1 of its lowest paths, and a lower one may exist. Moves between sites, of the spectators too, are taken to be faster than the step.", "known_errors": ["Against 15 barriers of small molecules on Ru, Rh, Ir and NiAl, derived from measurements (three are those of functionals that match molecular beams, one of them RPBE), the mean absolute error was 0.41 eV (46% of the mean size) in rev-vdW-DF2, 0.50 (55%) in r²SCAN+rVV10, 0.35 (39%) in optB88-vdW and 0.16 (18%) in RPBE. On average rev-vdW-DF2 put the 7 from the gas 0.56 eV (77%) too low, the 5 splittings on the surface 0.29 eV (31%) too low and the 3 recombinations 0.28 eV (22%) too high. In rev-vdW-DF2, 29 differences between them of over 0.2 eV (0.87 on average) were 58% off, and 86% had the right sign. So rev-vdW-DF2 missed our pass mark (0.2 eV and 25%, with differences under 50% off and 85% right in sign). RPBE met it. Trends between faces are barely tested. No measured case had a halogen, a precursor or a large ligand, or was on Mo or a silicide.", "That check is of clean faces. Among spectators only two values were checked, water's binding among O on Ru and CO's barrier to burning among O on Rh (with 0.44 of a layer, against the measured 0.5), and the mean absolute error was 0.18 eV (20% of the mean size) in rev-vdW-DF2, 0.33 (37%) in r²SCAN+rVV10, 0.18 (21%) in optB88-vdW and 0.27 (30%) in RPBE. These are too few for a pass.", "A lower arrangement may exist. A fragment that is no step's reactant has seldom had such a start.", "Of 161 random states and tops on covered faces, a search twice as long from another seed found one lower by over 0.1 eV for 29 (18%), by 1.12 eV at most, and only a higher one for 25. It found one for 1 of the 2 that had none.", "In 14 random cases with no spin in the narrower cells, VASP's r²SCAN+rVV10 gave the saddles' heights over their two ends within 0.008 eV of this program's on average (1.0% of their mean size), and 0.04 eV at worst."], "outcome": "The top is a saddle that was converged on DFT's forces, with a negative curvature along its mode. DFT relaxations from its two sides gave the structures before and after it. Those could stop at 0.05 eV/Å, so either may be a shelf and no true minimum.", "top_above_the_reactants_eV": {"covered": {"rev-vdW-DF2": 1.33, "r²SCAN+rVV10": 1.42, "optB88-vdW": 1.51, "RPBE": 2.05, "range": "0.72 eV, 46% of their mean size (0.18 eV without RPBE)"}, "clean": {"r²SCAN+rVV10": 1.57, "optB88-vdW": 1.45, "RPBE": 1.55}}, "top_above_the_products_eV": {"covered": {"rev-vdW-DF2": 1.2, "r²SCAN+rVV10": 1.35, "optB88-vdW": 1.22, "RPBE": 1.8, "range": "0.60 eV, 43% of their mean size (0.15 eV without RPBE)"}, "clean": {"r²SCAN+rVV10": 1.0, "optB88-vdW": 0.79, "RPBE": 0.97}}, "reaction_energy_eV": {"covered": {"rev-vdW-DF2": 0.12, "r²SCAN+rVV10": 0.07, "optB88-vdW": 0.29, "RPBE": 0.26, "range": "0.22 eV, 119% of their mean size (0.22 eV without RPBE)", "signs": "agree"}}, "rise_of_the_top_from_the_clean_face_eV": {"r²SCAN+rVV10": 2.76, "optB88-vdW": 2.51, "RPBE": 3.04, "signs": "agree"}, "rates": {"about": "By transition-state theory, at kT/h over the highest in free energy of the top and the two sides, with no tunnelling, diffusion or count of equivalent paths. Where two fragments meet, a constant is per site, and is to be multiplied by both coverages. The adsorbate's atoms vibrate harmonically on a rigid slab, with imaginary modes and those under 50 cm⁻¹ raised to that, which understates the entropy of what is loosely bound. They leave out the layer's own vibrations and the entropy of its arrangements.", "°C": [200, 300, 400], "forward": {"rev-vdW-DF2_zero_point_change_to_the_top_eV": -0.11, "rev-vdW-DF2_prefactor_over_the_top_at_300_°C_per_s": "1.1e+11", "log10_rate_constant_per_s": {"rev-vdW-DF2": [-1.9, 0.4, 2.0], "r²SCAN+rVV10": [-2.9, -0.4, 1.3], "optB88-vdW": [-3.8, -1.2, 0.6], "RPBE": [-9.6, -6.0, -3.5], "range": [7.7, 6.4, 5.5], "range_without_RPBE": [1.9, 1.6, 1.4]}}, "backward": {"rev-vdW-DF2_zero_point_change_to_the_top_eV": -0.03, "rev-vdW-DF2_prefactor_over_the_top_at_300_°C_per_s": "7.5e+11", "log10_rate_constant_per_s": {"rev-vdW-DF2": [-0.6, 1.6, 3.1], "r²SCAN+rVV10": [-2.1, 0.3, 2.0], "optB88-vdW": [-0.7, 1.5, 3.0], "RPBE": [-6.9, -3.7, -1.3], "range": [6.3, 5.3, 4.4], "range_without_RPBE": [1.5, 1.3, 1.1]}}}, "in_rev-vdW-DF2": {"apart": {"Si2H6*": "it lies clear of the slab", "I*": "I to 1 Mo and 1 Si", "HI*": "it lies clear of the slab", "SiH3SiH2*": "Si to 2 Mo and 2 Si; H to 1 Mo (×2)"}, "along_the_path": {"before": {"eV_against_the_top_on_the_structures_mesh": -0.32, "parting_Si1–H2_Å": 1.76, "forming_H2–I9_Å": 3.48, "bonded": "Si to 2 Mo and 2 Si; H to 1 Mo (×2)"}, "top": {"eV_against_the_top_on_the_structures_mesh": 0.0, "parting_Si1–H2_Å": 2.06, "forming_H2–I9_Å": 1.9, "bonded": "Si to 2 Mo and 2 Si; H to 1 Mo"}, "after": {"eV_against_the_top_on_the_structures_mesh": -0.32, "parting_Si1–H2_Å": 4.36, "forming_H2–I9_Å": 1.66, "bonded": "Si to 2 Mo and 2 Si; H to 1 Mo"}}, "at_the_top": {"bonds_to_the_slab_Å": {"Si1–Mo(s)": [2.59, 2.78], "Si1–Si(s)": [2.62, 2.93], "H3–Mo(s)": [1.81]}, "own_bonds_Å": {"Si1–H3": 1.71, "Si1–H4": 1.5, "Si1–Si5": 2.39, "Si5–H6": 1.49, "Si5–H7": 1.49, "Si5–H8": 1.5, "H2–I9": 1.9}, "bader_charge_e": -0.43, "bader_charges_e": {"Si1": 0.9, "H2": -0.09, "H3": -0.5, "H4": -0.6, "Si5": 1.99, "H6": -0.65, "H7": -0.66, "H8": -0.63, "I9": -0.18}, "work_function_eV": {"the_layer_alone": 4.83, "with_it": 5.24}, "wavenumbers_cm-1": "515i 29 59 84 97 109 146 191 223 247 409 453 467 512 569 604 748 754 811 888 906 1174 1542 2085 2139 2166 2202", "to_the_nearest_spectators_Å": ["H4–I(l) 2.62", "H7–I(l) 2.75", "H3–I(l) 2.90"]}}, "notes": ["Si2H6* is bound differently on the clean face (Si to 2 Mo and 2 Si; H to 1 Mo; Si to 1 Mo and 1 Si; H to 1 Si), so the two faces' values are of unlike states.", "HI* is bound differently on the clean face (I to 1 Mo), so the two faces' values are of unlike states."], "doubts": ["Some of these results are doubtful; see the notes after them."], "notes_on_the_results": {"doubts": ["On PET-MAD 6 of 56 starts of Si2H6* broke up, so it may split where it reaches the slab, as most of those starts put it in a ready hole in the layer. Its state is only the lowest that stayed whole.", "In rev-vdW-DF2 1 of 4 starts of HI* on the clean face didn't stay as they were. The lowest of those became H* + I*, 0.94 eV below the given state, which may be short-lived."]}, "run_times": ["a search for a fragment's layers with the learned potential PET-MAD (84 atoms): 1,198 s on 16 vCPUs (AMD EPYC).", "anneals by molecular dynamics, and relaxations with a learned potential, and not DFT (80 atoms): 90 s on one shared H100.", "relaxations with a learned potential, and not DFT (80 atoms): 1 s on one shared H100.", "rev-vdW-DF2 relaxation of a slab in our DFT code, 4 runs (80 atoms): 91 to 177 s each on 16 vCPUs (AMD EPYC).", "rev-vdW-DF2 single point on a slab in our DFT code, with a search for lower electronic states, 4 runs (80 to 89 atoms): 34 to 414 s each on 16 vCPUs (AMD EPYC).", "a search for a fragment's poses with the learned potential PET-MAD (80 atoms): 496 s on 16 vCPUs (AMD EPYC).", "a search for a step's saddles with the learned potential PET-MAD, 2 runs (81 to 89 atoms): 1,379 to 1,402 s each on 16 vCPUs (AMD EPYC).", "a search for a fragment's poses among spectators with the learned potential PET-MAD (88 atoms): 525 s on 16 vCPUs (AMD EPYC).", "rev-vdW-DF2 search for a saddle and its ends in our DFT code, with the learned potential PET-MAD choosing the steps (89 atoms): 1,495 s on 16 vCPUs (Intel Xeon).", "r²SCAN+rVV10 single point on a slab in our DFT code, with a search for lower electronic states, 2 runs (80 to 89 atoms): 178 to 415 s each on 16 vCPUs (AMD EPYC, Intel Xeon).", "optB88-vdW single point on a slab in our DFT code, with a search for lower electronic states, 2 runs (80 to 89 atoms): 56 to 66 s each on 16 vCPUs (AMD EPYC).", "RPBE single point on a slab in our DFT code, with a search for lower electronic states, 2 runs (80 to 89 atoms): 44 to 72 s each on 16 vCPUs (AMD EPYC, Intel Xeon).", "rev-vdW-DF2 force constants of an adsorbate by finite differences in our DFT code, 2 runs (89 atoms): 714 to 720 s each on 16 vCPUs (Intel Xeon)."]}